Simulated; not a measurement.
{"material": "amorphous SiO₂/largely crystalline HfO₂ with an oxide layer of 75% Ac and 25% Pb", "family": "dipole layers between amorphous silica and largely crystalline hafnia", "design": {"dopant": "Pb", "codopant": "Ac", "share": 75}, "added_cations_1e14_per_cm2": {"Ac": 5.44, "Pb": 1.81}, "method": "Learned potentials made this structure. NEP89 quenched the two films, and PET-MAD relaxed them, and then, with every mass set to 25 u, melted the middle of the stack at 5000 K, held it at 3200 K for 4.5 ps, cooled it to 1400 K in 9 ps and then to 100 K, and relaxed it. r²SCAN at 500 eV (PAW, Γ point, dipole correction) then relaxed it for up to 12 steps, towards 0.12 eV/Å. Atoms tagged 0 stayed where the potentials put them, and those tagged 2 moved as one body. The undoped stacks' and crystalline oxides' values were calculated beforehand in the DFT code, with the same PAW files. A threshold shift is the vacuum step of a blank, which is the same stack with a layer of HfO₂, less this stack's.", "check_against_measurements": "This method missed its check: for six elements, differences between mean shifts were 0.32 V off, where 0.25 was allowed and predicting no change gives 0.44. That supports a large change's direction, and not its size. The other quantities are unchecked. No measured shift was compared for Ac. No measured shift was compared for Pb.", "limits": "There is no silicon channel, gate metal or fixed charge, and the layer was put at the interface by hand. The potentials have no explicit long-range electrostatics. PET-MAD's energies favour large dipoles more than r²SCAN's do, so it probably exaggerates differences between layers. The slab's free faces can set its gap. The melt's height is fixed by an assumed volume for each oxide, which the added thickness mostly repeats.", "note": "This is one small glass. Its step scatters from glass to glass by 0.6 to 1.2 V, depending on the layer, so only the mean of many is a prediction. A state's shares are as the DFT code divides it among the atoms, and another division would give other shares.", "zero_of_the_shifts": "The blank only adds HfO₂ to HfO₂, which should shift nothing, yet its vacuum step lies 0.26 ± 0.05 V from that of the stack with no layer, for an unknown cause. So the zero of these shifts is unsure by about that much, and those from the blank were mostly more negative than the measured ones.", "threshold_shift_of_all_cells_V": {"mean": -0.815, "standard_error": 0.072, "cells": 127, "mean_from_the_stack_with_no_layer": -0.549}, "r2SCAN": {"vacuum_step_hafnia_less_silica_eV": -0.744, "slab_gap_eV": 3.816, "highest_filled_state_shares": {"Si": 0.03, "O": 0.76, "Hf": 0.0, "Ac": 0.01, "Pb": 0.2}, "lowest_empty_state_shares": {"Si": 0.0, "O": 0.39, "Hf": 0.61, "Ac": 0.0, "Pb": 0.0}, "threshold_shift_V": 0.122, "largest_force_left_eV_per_angstrom": 0.075, "dopants": {"Ac": {"effective_coordination_number": 5.52, "oxygen_bond_angstrom": 2.54, "share_of_its_oxygens_on_Si": 0.6, "share_of_its_oxygens_on_Hf": 0.57}, "Pb": {"effective_coordination_number": 3.31, "oxygen_bond_angstrom": 2.339, "share_of_its_oxygens_on_Si": 1.0, "share_of_its_oxygens_on_Hf": 0.0}}, "Si_O_Si_bridges": 38, "oxygens_on_one_Si": 20, "O_O_bonds": 0}, "structure_from_the_learned_potentials": {"cell_angstrom": [10.5, 10.5, 30.0], "elements": "Si O O Si Si O O O O Si O O O Si O Si O Si O O O O Si O Si Si Si Si O O Si O O O Si Si Si Si O O O O Si O O O Si O O O O O O O O Si O O O O O O O O O Si O Si O Si O Si O O O Hf O O Hf O Hf Hf Hf O O Hf Hf O Hf O O O Hf O Hf O O O O O Hf Hf O O Hf O Hf O O O O O O Hf Hf O O Hf O O O O O Hf O Hf O O O Hf O Hf O O O Hf Hf O O Hf O O O O O Ac Ac Ac O O O O O Pb O Ac O Pb O O O Ac Ac", "tags": "0111101011101010110111000111001100110100100001010011111111011110001000012122112121212112222112111121222122111121111221221211222222122112121121211111111111111111111", "positions_angstrom": [[6.169, 8.598, 8.517], [4.68, 1.934, 13.754], [9.671, 3.171, 9.71], [9.338, 0.455, 11.648], [9.223, 6.838, 14.646], [3.147, 6.063, 6.758], [4.518, 3.675, 11.371], [7.966, 6.501, 6.015], [5.378, 8.13, 9.878], [8.048, 8.141, 12.139], [10.058, 8.21, 14.813], [3.481, 0.656, 8.178], [5.285, 3.857, 15.55], [1.668, 5.991, 7.448], [8.233, 7.104, 13.362], [1.436, 3.488, 6.149], [2.381, 1.489, 16.541], [1.465, 1.925, 12.336], [7.749, 8.847, 8.709], [8.041, 9.932, 16.023], [5.026, 1.332, 10.182], [10.412, 5.76, 14.226], [9.06, 3.06, 6.495], [9.16, 4.525, 7.139], [2.323, 1.757, 8.366], [10.182, 4.098, 10.961], [5.823, 2.782, 14.444], [0.937, 6.9, 10.22], [2.502, 4.258, 5.136], [5.231, 5.897, 5.358], [8.892, 7.886, 9.404], [8.939, 4.29, 11.955], [0.892, 1.212, 8.887], [1.892, 6.64, 8.928], [5.264, 7.897, 11.512], [6.965, 0.621, 16.361], [6.396, 6.218, 6.502], [1.927, 1.005, 15.095], [6.425, 4.864, 7.439], [9.197, 1.808, 7.528], [4.657, 6.724, 16.368], [5.918, 7.503, 7.358], [6.14, 3.351, 6.862], [2.119, 2.193, 6.813], [5.834, 2.175, 7.932], [2.962, 2.833, 9.404], [3.899, 4.96, 5.786], [4.025, 8.373, 12.416], [10.445, 3.09, 5.554], [4.702, 3.563, 6.113], [1.65, 2.117, 13.913], [2.845, 1.499, 11.629], [0.106, 5.509, 10.364], [0.868, 3.292, 11.724], [5.551, 6.323, 11.846], [3.861, 2.392, 10.719], [6.905, 1.691, 15.08], [9.171, 0.624, 10.02], [7.493, 2.953, 5.98], [6.562, 8.752, 12.118], [8.187, 7.266, 10.755], [3.108, 5.366, 18.205], [0.451, 0.65, 12.031], [9.209, 6.753, 8.346], [0.376, 6.528, 6.528], [5.028, 0.92, 8.596], [10.418, 8.206, 9.899], [9.854, 1.72, 9.011], [5.696, 10.062, 8.096], [9.309, 6.097, 6.898], [1.32, 4.409, 7.509], [1.309, 5.781, 15.098], [7.352, 10.231, 23.046], [9.36, 8.045, 17.645], [2.098, 2.495, 24.812], [5.602, 3.867, 23.336], [5.508, 6.136, 20.127], [9.834, 0.275, 17.975], [3.854, 6.45, 24.439], [2.528, 1.294, 20.78], [2.102, 3.865, 23.339], [1.976, 3.905, 19.194], [9.101, 9.117, 23.339], [0.564, 2.398, 19.25], [5.605, 5.305, 24.863], [8.92, 2.295, 18.567], [0.507, 1.248, 20.91], [7.35, 7.705, 22.855], [0.354, 6.452, 24.439], [0.349, 7.704, 22.855], [9.102, 7.746, 24.812], [5.564, 9.0, 21.219], [7.178, 10.417, 20.797], [5.604, 0.055, 24.862], [2.82, 7.121, 17.213], [0.855, 9.981, 20.094], [7.63, 5.947, 18.662], [9.165, 4.708, 21.271], [2.099, 7.745, 24.814], [9.342, 3.918, 17.488], [2.101, 9.116, 23.34], [7.354, 6.452, 24.438], [3.847, 7.704, 22.856], [8.924, 1.254, 20.426], [0.352, 1.202, 24.437], [0.352, 10.23, 23.049], [0.516, 6.074, 21.047], [1.599, 8.858, 17.186], [5.568, 10.315, 16.607], [9.813, 7.202, 20.0], [0.348, 2.453, 22.853], [5.584, 0.996, 20.275], [8.403, 6.329, 15.933], [9.527, 5.876, 17.875], [9.619, 9.114, 19.458], [9.102, 0.055, 24.862], [3.845, 2.453, 22.853], [7.291, 4.964, 20.561], [0.354, 4.981, 23.05], [2.103, 0.054, 24.863], [2.026, 4.134, 21.132], [5.599, 2.497, 24.808], [2.316, 7.129, 14.914], [4.232, 7.498, 20.61], [2.105, 5.304, 24.864], [3.852, 1.203, 24.437], [9.099, 2.497, 24.808], [3.852, 4.98, 23.049], [5.6, 7.746, 24.811], [9.102, 3.867, 23.337], [7.374, 3.443, 19.376], [7.353, 1.203, 24.435], [3.851, 10.229, 23.049], [3.788, 2.874, 18.942], [2.268, 7.005, 20.821], [5.601, 9.117, 23.338], [4.313, 2.298, 20.813], [7.348, 2.456, 22.852], [5.594, 3.82, 21.267], [10.122, 9.55, 16.427], [9.103, 5.305, 24.862], [8.913, 9.34, 21.329], [7.353, 4.982, 23.047], [3.88, 8.22, 18.698], [6.684, 3.745, 13.418], [6.703, 4.416, 11.076], [5.417, 4.398, 17.852], [2.833, 0.085, 18.376], [0.525, 5.252, 19.173], [1.699, 7.188, 11.562], [9.113, 9.377, 12.102], [0.92, 6.024, 16.669], [0.474, 0.249, 15.083], [5.067, 10.26, 14.001], [2.892, 10.321, 14.483], [6.72, 8.079, 17.352], [7.544, 9.447, 19.144], [8.94, 3.046, 13.956], [2.323, 4.637, 14.682], [8.439, 1.483, 12.434], [7.36, 1.588, 17.568], [4.299, 5.679, 14.053], [1.515, 8.808, 13.196]]}, "structure_after_r2SCAN": {"cell_angstrom": [10.5, 10.5, 30.0], "elements": "Si O O Si Si O O O O Si O O O Si O Si O Si O O O O Si O Si Si Si Si O O Si O O O Si Si Si Si O O O O Si O O O Si O O O O O O O O Si O O O O O O O O O Si O Si O Si O Si O O O Hf O O Hf O Hf Hf Hf O O Hf Hf O Hf O O O Hf O Hf O O O O O Hf Hf O O Hf O Hf O O O O O O Hf Hf O O Hf O O O O O Hf O Hf O O O Hf O Hf O O O Hf Hf O O Hf O O O O O Ac Ac Ac O O O O O Pb O Ac O Pb O O O Ac Ac", "tags": "0111101011101010110111000111001100110100100001010011111111011110001000012122112121212112222112111121222122111121111221221211222222122112121121211111111111111111111", "positions_angstrom": [[6.169, 8.598, 8.517], [4.603, 2.401, 13.788], [9.746, 3.213, 9.636], [9.348, 0.611, 11.679], [9.103, 7.201, 14.724], [3.147, 6.063, 6.758], [4.658, 3.79, 11.152], [7.966, 6.501, 6.015], [5.39, 8.134, 9.871], [8.023, 8.356, 12.127], [9.946, 8.571, 14.834], [3.481, 0.656, 8.178], [5.284, 4.224, 15.604], [1.668, 5.991, 7.448], [8.145, 7.361, 13.39], [1.436, 3.488, 6.149], [2.268, 1.839, 16.491], [1.503, 2.147, 12.29], [7.749, 8.847, 8.709], [7.981, 10.347, 16.053], [5.01, 1.316, 10.174], [10.262, 6.076, 14.37], [9.06, 3.06, 6.495], [9.16, 4.525, 7.139], [2.323, 1.757, 8.366], [10.196, 4.179, 10.878], [5.811, 3.172, 14.471], [0.952, 6.972, 10.222], [2.502, 4.258, 5.136], [5.231, 5.897, 5.358], [8.91, 7.913, 9.399], [8.962, 4.325, 11.884], [0.892, 1.212, 8.887], [1.892, 6.64, 8.928], [5.193, 8.213, 11.524], [6.896, 1.027, 16.361], [6.396, 6.218, 6.502], [1.833, 1.333, 15.052], [6.425, 4.864, 7.439], [9.197, 1.808, 7.528], [4.527, 7.109, 16.43], [5.918, 7.503, 7.358], [6.14, 3.351, 6.862], [2.119, 2.193, 6.813], [5.834, 2.175, 7.932], [2.982, 2.859, 9.351], [3.899, 4.96, 5.786], [3.951, 8.94, 12.213], [10.445, 3.09, 5.554], [4.702, 3.563, 6.113], [1.6, 2.445, 13.854], [2.915, 1.696, 11.661], [0.049, 5.627, 10.325], [0.971, 3.491, 11.593], [5.375, 6.689, 12.075], [3.932, 2.483, 10.656], [6.873, 2.045, 15.047], [9.131, 0.7, 10.047], [7.493, 2.953, 5.98], [6.571, 9.029, 12.018], [8.197, 7.38, 10.795], [2.949, 5.849, 18.314], [0.474, 0.871, 11.981], [9.209, 6.753, 8.346], [0.376, 6.528, 6.528], [5.028, 0.92, 8.596], [10.434, 8.27, 9.843], [9.854, 1.72, 9.011], [5.696, 10.062, 8.096], [9.309, 6.097, 6.898], [1.32, 4.409, 7.509], [1.146, 6.124, 15.258], [7.197, 10.772, 23.117], [9.239, 8.515, 17.712], [1.943, 3.036, 24.883], [5.447, 4.407, 23.407], [5.357, 6.65, 20.224], [9.799, 0.711, 17.988], [3.699, 6.991, 24.51], [2.356, 1.808, 20.91], [1.947, 4.406, 23.41], [1.821, 4.399, 19.292], [8.946, 9.658, 23.41], [0.426, 2.874, 19.326], [5.45, 5.846, 24.934], [8.793, 2.775, 18.598], [0.345, 1.736, 21.002], [7.195, 8.246, 22.926], [0.199, 6.993, 24.51], [0.194, 8.245, 22.926], [8.947, 8.287, 24.883], [5.414, 9.512, 21.296], [7.016, 10.873, 20.846], [5.449, 0.596, 24.933], [2.707, 7.568, 17.271], [0.698, 10.467, 20.2], [7.505, 6.428, 18.773], [9.005, 5.22, 21.353], [1.944, 8.286, 24.885], [9.232, 4.408, 17.566], [1.946, 9.657, 23.411], [7.199, 6.992, 24.509], [3.692, 8.245, 22.927], [8.79, 1.711, 20.444], [0.197, 1.743, 24.508], [0.197, 10.77, 23.12], [0.363, 6.595, 21.118], [1.476, 9.279, 17.199], [5.499, 10.731, 16.566], [9.696, 7.727, 20.06], [0.193, 2.994, 22.924], [5.457, 1.523, 20.397], [8.252, 6.797, 16.025], [9.399, 6.368, 17.978], [9.46, 9.638, 19.493], [8.947, 0.596, 24.933], [3.69, 2.994, 22.924], [7.139, 5.445, 20.612], [0.199, 5.522, 23.12], [1.948, 0.595, 24.934], [1.874, 4.644, 21.227], [5.444, 3.037, 24.879], [2.175, 7.425, 14.938], [4.088, 8.01, 20.661], [1.95, 5.844, 24.935], [3.697, 1.743, 24.508], [8.944, 3.037, 24.879], [3.697, 5.521, 23.12], [5.445, 8.287, 24.882], [8.947, 4.408, 23.408], [7.257, 3.903, 19.44], [7.198, 1.744, 24.506], [3.696, 10.77, 23.12], [3.609, 3.335, 19.025], [2.129, 7.493, 20.917], [5.446, 9.658, 23.409], [4.15, 2.8, 20.889], [7.192, 2.997, 22.923], [5.431, 4.325, 21.334], [10.031, 9.95, 16.433], [8.948, 5.846, 24.933], [8.765, 9.842, 21.399], [7.198, 5.523, 23.118], [3.735, 8.692, 18.753], [6.697, 4.096, 13.452], [6.704, 4.884, 11.172], [5.27, 4.834, 17.904], [2.588, 0.574, 18.44], [0.366, 5.733, 19.282], [1.692, 7.283, 11.573], [9.177, 9.511, 12.091], [0.76, 6.516, 16.795], [0.366, 0.61, 15.032], [4.948, 10.701, 13.894], [2.793, 10.658, 14.416], [6.59, 8.516, 17.373], [7.399, 9.941, 19.184], [8.946, 3.227, 13.943], [2.123, 4.908, 14.999], [8.441, 1.584, 12.507], [7.284, 2.035, 17.546], [4.096, 5.902, 14.167], [1.446, 9.054, 13.139]]}, "run_times": ["melt and quench of 2 cells with the learned potential PET-MAD, 64 runs (163 atoms): 2,033 to 6,212 s each on 4 vCPUs (AMD EPYC, Intel Xeon).", "r²SCAN relaxation, 128 runs (163 atoms): 341 to 1,994 s each on 16 vCPUs (AMD EPYC, Intel Xeon).", "HSE06 single point, 4 runs (163 atoms): 802 to 1,280 s each on 16 vCPUs (AMD EPYC, Intel Xeon)."]}